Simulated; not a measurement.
{"formula": "La3Al2VO9", "space_group": "C2/m", "property": "magnetocrystalline anisotropy and orbital moments", "method": {"name": "r²SCAN with spin–orbit coupling, in the projected form, by second variation", "program": "dft", "known_error": "Our tests hardly cover such a crystal, and so don't give its error. r²SCAN has no unique form for spins that can tilt. On 60 random magnets with small cells, in the DFT code but with older PAW data and coarser k-meshes, the spin–orbit part in its multicollinear form, which we trust less, differed from the projected form's by a median of 21%, and had the other sign for 6. In the projected form, second variation came within 10% of self-consistent runs for 56 of the 58 of those that had both."}, "notes": ["Spin–orbit coupling is added to the collinear state by second variation. In r²SCAN the spin moments within atomic spheres are V ±1.42 μB. This calculation leaves out the U, so its moments and gap differ from the ground state's. Without spin–orbit coupling, and on a rough k-mesh, the gap is about 0.7 eV.", "The remaining notes are on the crystal's structure and ground state.", "In our tests on oxides, the gap in r²SCAN with a U missed measured ones by 0.5 eV on average, and was about as often too wide as too narrow.", "r²SCAN+U can choose the wrong magnetic order, or give one to a crystal that really has none.", "With a U, an order of the d orbitals can distort a crystal far more than it really does."], "caution": "Some of these results are doubtful; see the notes after them.", "structure": {"cell": {"a": 9.41, "b": 5.389, "c": 6.648, "beta": 90.85}, "sites": [["La", "2a", 0, 0, 0], ["La", "4i", 0.3326, 0, 0.6675], ["Al", "4i", 0.3343, 0, 0.1617], ["V", "2c", 0, 0, 0.5], ["O", "2b", 0, 0.5, 0], ["O", "4e", 0.25, 0.25, 0], ["O", "4i", 0.1765, 0, 0.3308], ["O", "8j", 0.0805, 0.2552, 0.6753]], "relaxed_in": "r²SCAN+U (U = 1 eV on V)", "starting_structure": "a calculated one from the Alexandria database"}, "values": {"anisotropy_constant_MJ_per_m3": 0.002, "anisotropy_energy_meV_per_magnetic_atom": 0.0021, "hard_axis": "[−0.88 0 1]", "direction_is_clear_of_the_known_error": false, "orbital_moments_μB": {"spins along b": {"V": -0.035}, "spins along [0.57 0 1]": {"V": -0.035}}}, "ground_state": {"method": "r²SCAN+U", "program": "dft", "energy_above_hull_meV_per_atom": 24, "magnetic_order": "antiferromagnetic"}, "notes_on_the_results": {"notes": ["In the calculated order, spins are parallel out to 5.39 Å, and opposed in all of the V–V pairs at 5.42 Å and in all at 6.65 Å. The real crystal's pattern can be another.", "These values may be far off, even in sign, since it is an insulator whose V has 2 of one spin's d orbitals, and none of the other's, over 80% full.", "The easiest direction comes out as b. Spins along [0.57 0 1] cost 0.0021 meV per magnetic atom more, and along [−0.88 0 1], the hardest, 0.1927. The barrier between the first two is K = 0.0020 MJ/m³, to within about 0.0001 from the k-points and their smearing. K is less than semilocal functionals usually miss by in an insulator, so which direction is easier isn't settled.", "In meV per magnetic atom, the energy along [0.57 0 1] less that along b is made of −0.0014 from spin–orbit coupling in second variation and +0.0035 from the dipolar fields between the atoms (without a sample's shape). Half the change in each element's spin–orbit energy is La −0.0003, Al +0.0000, V −0.0011, O −0.0001. That splits what two elements cause together equally between them, and would add up to the first part if second order were exact.", "Orbital moments are means over a site's atoms, projected on orthogonalised (Löwdin) atomic orbitals, in second variation, and positive where parallel to the atom's spin.", "The dipolar part is summed over the spin density of the run without spin–orbit coupling. It leaves out each atom's field on itself, taking an atom to be all the points that lie nearest to it. With touching spheres as the atoms, it would be +0.0034 meV per magnetic atom, in place of +0.0035.", "In its projected form, r²SCAN sees the spin density only along the direction that is being tested, so a tilt of the spins away from that direction has no exchange field.", "The finest k-mesh has 360 points, with a smearing of 0.05 eV. The directions are compared by their free energies at that smearing. The PAW data and the cutoff, of 594 eV, are the defaults of the DFT code.", "The anisotropy is for 0 K, and includes the dipolar energy. We haven't tested the orbital moments against measurements. The anisotropy belongs to the distorted crystal, and can be quite different in space group P-3m1, with which the relaxation began.", "The remaining notes are on the crystal's structure and ground state.", "The crystal's relaxation began in space group P-3m1 with 15 atoms in the primitive cell, and didn't keep that symmetry."]}, "run_times": {"this_property": ["r²SCAN single point, 2 runs (30 atoms, spin-polarised): 48 s (45 k-points) and 50 s (36 k-points) on 4 vCPUs (Intel Xeon).", "NumPy and SciPy, dipolar sum over the spin density: 23 s on 4 vCPUs (Intel Xeon).", "r²SCAN single point with force-theorem magnetic anisotropy, continued from the converged state (30 atoms, 45 k-points, 360-point k-mesh for the non-self-consistent bands, spin-polarised): 7.6 min on 4 vCPUs (Intel Xeon).", "Together these used 38 vCPU-minutes."]}}